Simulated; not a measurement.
{"formula": "ZnNiPtO4", "space_group": "Imma", "property": "dielectric response", "method": {"name": "r²SCAN+U (U = 2.4 eV on Ni) finite displacements for the vibrations and the Born charges, by forces and Berry phases, and HSE06 perturbation theory for the electronic permittivity, at 0 K, in its magnetic order", "program": "dft", "known_error": "In our tests of this method on magnetic insulators in which HSE06 gave a value, most of them with a U, the electronic permittivity was typically 5% from the measured one (12 crystals, whose mean errors reached 10%), and the static one typically 7% (15, many measured at room temperature, whose mean errors reached 21%)."}, "notes": ["Perturbation theory here doesn't take r²SCAN with spin, so the electronic permittivity is HSE06's, on the same structure.", "The indices and the reflectance, at normal incidence, hold well below the gap and above the vibrations, and the polarisability is by Clausius and Mossotti's relation. A single permittivity is a mean over directions, and the single index and the reflectance follow from the mean electronic permittivity. The principal indices are listed lowest first, and the birefringence is their spread.", "Tensors have x along a and y in the plane of a and b, and a Born tensor is that of the atom at its site's listed position, with a row for each direction of the field. An element's sites are numbered in the structure's order.", "The listed frequencies are harmonic, at Γ and transverse, with each degenerate set given once. Stability away from Γ wasn't calculated.", "The values leave out spin–orbit coupling.", "The remaining notes are on the crystal's structure and ground state.", "In our tests on oxides of divalent Mn or Ni, the gap in r²SCAN with a U was mostly too narrow, by up to 1.8 eV.", "r²SCAN+U can choose the wrong magnetic order, or give one to a crystal that really has none."], "caution": "Some of these results are doubtful; see the notes after them.", "structure": {"cell": {"a": 5.863, "b": 6.121, "c": 8.557}, "sites": [["Zn", "4e", 0, 0.25, 0.6457], ["Ni", "4c", 0.25, 0.25, 0.25], ["Pt", "4a", 0, 0, 0], ["O", "8h", 0, 0.0196, 0.2359], ["O", "8i", 0.2276, 0.25, 0.0036]], "relaxed_in": "r²SCAN+U (U = 2.4 eV on Ni)", "starting_structure": "a calculated one from the Alexandria database"}, "values": {"static_permittivity": 9.1, "electronic_permittivity": 4.96, "ionic_permittivity": 4.14, "refractive_index": 2.23, "principal_refractive_indices": [2.071, 2.226, 2.376], "birefringence": 0.304, "reflectance_below_the_gap": 0.145, "electronic_polarisability_Å3_per_formula_unit": 10.4, "static_permittivity_tensor": [[9.43, 0, 0], [0, 9.01, 0], [0, 0, 8.86]], "electronic_permittivity_tensor": [[4.29, 0, 0], [0, 5.64, 0], [0, 0, 4.96]], "born_charges_e": [{"site": "Zn", "mean": 2.35, "tensor": [[2.61, 0, 0], [0, 2.03, 0], [0, 0, 2.41]]}, {"site": "Ni", "mean": 2.03, "tensor": [[2.12, 0, 0.76], [0, 2.01, 0], [0.93, 0, 1.97]]}, {"site": "Pt", "mean": 2.83, "tensor": [[1.6, 0, 0], [0, 4.16, 0.27], [0, 0.23, 2.72]]}, {"site": "O1", "mean": -1.78, "tensor": [[-1.34, 0, 0], [0, -1.63, 0.07], [0, 0.04, -2.37]]}, {"site": "O2", "mean": -1.82, "tensor": [[-1.82, 0, 0.11], [0, -2.46, 0], [0.21, 0, -1.18]]}], "infrared_active_frequencies_cm-1": [141, 142, 150, 163, 166, 221, 252, 275, 286, 329, 419, 451, 459, 492, 529, 546, 581, 595, 595, 629], "permittivity_that_each_adds": [0.94, 0.01, 0.0, 0.35, 0.17, 0.07, 0.16, 0.07, 0.0, 0.11, 0.2, 0.14, 0.17, 0.13, 0.4, 0.79, 0.24, 0.02, 0.09, 0.08], "other_optical_frequencies_cm-1": [152, 156, 161, 170, 232, 314, 326, 350, 439, 471, 484, 505, 538, 543, 548, 570, 579, 615, 637], "highest_polar_longitudinal_frequency_cm-1": 675}, "ground_state": {"method": "r²SCAN+U", "program": "dft", "energy_above_hull_meV_per_atom": 0, "magnetic_order": "antiferromagnetic"}, "notes_on_the_results": {"notes": ["Of the 4.14 that the ions add to the mean permittivity, 0.94 comes from the vibration at 141 cm⁻¹ (kinetic energy 76% Zn and 11% Ni), 0.79 from that at 546 cm⁻¹ (86% O and 13% Pt) and 0.40 from that at 529 cm⁻¹ (88% O and 11% Pt). The polar vibrations' mean frequency, weighted by what each adds and taken over inverse squares, is 226 cm⁻¹.", "The lowest optical vibration's kinetic energy is 76% Zn and 11% Ni, and the highest one's 100% O.", "Where the gap without exact exchange is narrow or closed, as it is here, HSE06's electronic permittivity can be far off.", "The structure's symmetry forbids piezoelectricity.", "For comparison, the crystal was relaxed again and calculated wholly in PBEsol, with a U of 6.2 eV on Ni. Its volume there is 0.4% smaller. Its gap on the k-mesh is then 0.81 eV. That gives a mean electronic permittivity of 5.88 and a static one of 9.95, with the lowest vibration at 136 cm⁻¹. That relaxation, and any run in PBEsol with phonons or Berry phases, count in this record's times, but not in its values."]}, "run_times": {"this_property": ["r²SCAN+U finite-difference Γ-point phonons with their ground state (28 atoms, 72 k-points, spin-polarised): 11 min on 16 vCPUs (AMD EPYC).", "r²SCAN+U single point with Berry-phase polarisation, 16 runs (28 atoms, 210 k-points, spin-polarised): 45 s to 2.4 min each on 16 vCPUs (AMD EPYC), summing to 25 min.", "HSE06 single point (28 atoms, 24 k-points, spin-polarised): 65 s on 16 vCPUs (AMD EPYC).", "HSE06 DFPT permittivity and Born charges with their ground state (28 atoms, 24 k-points, further k-points of its own for the field's response, spin-polarised): 12 min on 32 vCPUs (AMD EPYC).", "PBEsol+U single point (28 atoms, 36 k-points, spin-polarised): 20 s on 4 vCPUs (AMD EPYC).", "PBEsol+U single point, 2 runs (28 atoms, spin-polarised): 23 s (144 k-points) and 24 s (192 k-points) on 16 vCPUs (AMD EPYC).", "PBEsol+U relaxation (28 atoms, 72 k-points, spin-polarised, 5 steps): 21 s on 16 vCPUs (AMD EPYC).", "PBEsol+U single point with band energies, 2 runs (28 atoms, 144 k-points, spin-polarised): 23 s (bands at 15 k-points) and 62 s (bands at 108 k-points) on 16 vCPUs (AMD EPYC).", "PBEsol+U DFPT Γ-point phonons, permittivity and Born charges with their ground state (28 atoms, 72 k-points, further k-points of its own for the field's response, spin-polarised): 6.4 min on 16 vCPUs (AMD EPYC).", "Together these used 19 vCPU-hours."]}}